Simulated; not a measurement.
{"formula": "Y8ZnTe4Se3", "space_group": "R-3m", "property": "optical response and colour of a metal", "method": {"name": "r²SCAN+rVV10", "program": "dft", "known_error": "In our tests on 21 metals, its reflectance near 633 nm missed the measured one by 4 percentage points in the median, but by 19 to 28 in copper, TiN and AuAl₂, and in an earlier test by 38 in VN."}, "notes": ["The spectrum is that of independent particles, without local fields or spin–orbit coupling. The free electrons' damping isn't calculated, but taken as 0.1 eV. The transitions between bands are smeared by 0.1 eV, and their lifetimes, which would smooth peaks and dips, are left out.", "A reflectance is a flat surface's at normal incidence, and the colour is that of its mirror reflection in daylight. They and ε are means over polarisations. The film is free-standing and has that mean ε, and the sunlight is AM1.5G. The sphere is far smaller than the wavelength, and a value for a range is a mean over photon energy. The dip is the lowest clear local minimum from 390 to 750 nm, and its place is only rough.", "The lowest plasmon is taken as the first energy at which ε₁ rises through zero with an ε₂ under 2, or under 5 if that zero is sharp. The strongest peak of energy loss can lie far higher. Over 8 eV ε₁ often grazes zero, so the plasmon can be many eV wide, and another zero could have counted. Its energy hasn't been tested against measurement."], "structure": {"cell": {"a": 8.362, "c": 21.057}, "sites": [["Y", "6c", 0, 0, 0.2602], ["Y", "18h", 0.1613, 0.8387, 0.0733], ["Zn", "3a", 0, 0, 0], ["Te", "3b", 0, 0, 0.5], ["Te", "9d", 0.5, 0, 0.5], ["Se", "9e", 0.5, 0, 0]], "relaxed_in": "r²SCAN+rVV10", "starting_structure": "a calculated one from the Alexandria database"}, "values": {"unscreened_plasma_energy_of_free_electrons_eV": 2.82, "least_unscreened_plasma_energy_over_polarisations_eV": 2.32, "polarisation_of_plasmon_and_onset": "across c", "lowest_plasmon_eV": 15.89, "interband_onset_eV": null, "reflectance_percent": {"450 nm": 23, "550 nm": 27, "633 nm": 35, "650 nm": 37}, "permittivity_at_633_nm": {"ε1": -0.25, "ε2": 5.9}, "dip_in_reflectance": {"wavelength_nm": 470, "reflectance_percent": 23}, "interband_ε2": {"0.5 eV": 43, "0.75 eV": 25, "1 eV": 19, "1.25 eV": 16, "1.5 eV": 9.4, "2 eV": 5.6, "3 eV": 4.8, "5 eV": 8.1}, "plasmonic_quality_−ε1/ε2_at_633_nm": 0.04, "colour_CIELAB": {"L*": 59, "a*": 5, "b*": 7, "C*": 9}, "sunlight_absorbed_by_an_opaque_piece_percent": 55, "daylight_through_a_10_nm_film_percent": 59, "width_of_hyperbolic_range_eV": 0.0, "absorption_of_a_small_sphere_in_water_um2_per_um3": {"400 to 700 nm": 22, "700 to 1350 nm": 13}, "mean_interband_ε2_from_800_to_2500_nm": 20}, "ground_state": {"method": "r²SCAN+rVV10", "program": "dft", "energy_above_hull_meV_per_atom": 14, "magnetic_order": "none"}, "notes_on_the_results": {"notes": ["The free electrons' plasma energy is 2.82 eV (3.0 across c and 2.3 along c). The plasmon is given for light polarised across c, where the crystal conducts best. That polarisation's ε₁ first rises through zero at 2.01 eV, but with an ε₂ of 5.0 that is too damped to count as a plasmon. With such a loss a zero counts only if its width is under a fifth of its energy, and this one's width is 1.00 eV. The lowest zero that is sharp, or has little loss, is the plasmon at 15.89 eV.", "Up to 8 eV, the mean ε₂ of the transitions between bands has a local peak of 8.5 at 4.8 eV. For light polarised across c, the ε₂ of the transitions between bands is already over 1 at 0.3 eV, the lowest energy that is looked at, so no onset is given. A clear window, in which it stays under 1 just above the plasmon, is looked for only where the plasmon lies under 5 eV.", "At 633 nm, by axis, ε is −0.50 + 5.3i across c and 0.25 + 7.3i along c. Depending on the polarisation, it reflects 34% across c and 36% along c, a contrast of 2 points.", "Between 0.5 and 5 eV, a small sphere of it in water absorbs with its most prominent peak at 1.96 eV, where its cross-section for each volume is 28 μm² per μm³ and ε is −0.49 + 5.3i for the polarisation that absorbs most. By 5 eV that cross-section has risen further, to 40. The sphere's plasmon needs ε₁ near −3.5 and a small ε₂.", "From 0.56 eV to 1.21 eV, ε₁ is negative for one polarisation and positive for another, and that is the widest of several such stretches. But to count as hyperbolic it has to be larger in size than ε₂ in both, and no such range is 0.05 eV wide. Within that stretch it comes nearest at 1.04 eV, where ε is −11 + 17i across c and 6.4 + 23i along c."]}, "run_times": {"this_property": ["r²SCAN+rVV10 single point with independent-particle optics (16 atoms, 162 k-points, 81-point k-mesh for the optics, 264 bands, k·p interpolation between the k-points): 49 s on 16 vCPUs (AMD EPYC)."]}}